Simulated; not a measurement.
{"formula": "Tl2Ni(SeO4)2·6H2O", "space_group": "P2_1/c", "property": "relaxed structure and formation energy", "method": {"name": "r²SCAN+U (U = 2.4 eV on Ni)", "program": "our DFT code", "known_error": "On oxides and halides with a U in our tests, it missed measured formation enthalpies by 0.03 eV per atom and volumes by 1% on average. Its competing phases and elements may have used any of our builds. Put on one zero, their energies agreed within 0.13 meV per atom in nine of ten, but about one magnetic run in fifty ended in another state."}, "notes": ["A learned potential took the relaxation's first steps, and DFT finished it. No distortion of lower symmetry was looked for, except any that an order of spins or orbitals brings, so the crystal may be unstable against one.", "The values with spin–orbit coupling rest on a further run, with no atom moved and the spins started along c. All the others leave it out. In our tests on six compounds, our DFT code and VASP differed by 0.01 eV per atom on average in the coupling's effect on the formation energy.", "The hull is built from a list of measured and predicted phases of these elements, in the same method. Most of those were relaxed by a learned potential and then loosely by DFT, which in a few left the potential's cell as it was.", "The energies of the metals with a U, and of O₂, F₂ and Cl₂, each have a shift that is fitted to measured formation enthalpies.", "The formation energy leaves out zero-point energy, which matters with so much hydrogen.", "A label such as H1 counts that element's sites, in the structure's order.", "Our list of phases has no other structure of this formula, so none was compared.", "In our tests on oxides of divalent Mn or Ni, the gap in r²SCAN with a U was mostly too narrow, by up to 1.8 eV.", "With spin–orbit coupling a gap in r²SCAN+U is usually too narrow, so it needn't be nearer the real one than the gap without.", "r²SCAN+U can choose the wrong magnetic order, or give one to a crystal that really has none."], "caution": "Some of these results are doubtful; see the notes after them.", "structure": {"cell": {"a": 6.3, "b": 12.506, "c": 9.263, "beta": 105.4}, "sites": [["Tl", "4e", 0.3485, 0.1554, 0.6386], ["Ni", "2a", 0, 0, 0], ["H", "4e", 0.0056, 0.1839, 0.8606], ["H", "4e", 0.0662, 0.5947, 0.7626], ["H", "4e", 0.0951, 0.1226, 0.2442], ["H", "4e", 0.3156, 0.0856, 0.2079], ["H", "4e", 0.3246, 0.6393, 0.5255], ["H", "4e", 0.3365, 0.5538, 0.4053], ["Se", "4e", 0.2649, 0.6337, 0.0899], ["O", "4e", 0.0314, 0.678, 0.1179], ["O", "4e", 0.0327, 0.1093, 0.8375], ["O", "4e", 0.1627, 0.1077, 0.1625], ["O", "4e", 0.2199, 0.5617, 0.9365], ["O", "4e", 0.296, 0.5635, 0.4996], ["O", "4e", 0.3962, 0.5577, 0.2317], ["O", "4e", 0.425, 0.7362, 0.0791]], "relaxed_in": "r²SCAN+U (U = 2.4 eV on Ni)", "before_relaxation": {"source": "a calculated one from the Materials Project", "space_group": "P2_1/c", "cell": {"a": 6.378, "b": 12.693, "c": 9.371, "beta": 105.14}, "sites": [["Tl", "4e", 0.3488, 0.1522, 0.6331], ["Ni", "2a", 0, 0, 0], ["H", "4e", 0.0063, 0.182, 0.863], ["H", "4e", 0.0689, 0.5952, 0.7641], ["H", "4e", 0.0911, 0.1264, 0.2352], ["H", "4e", 0.3132, 0.0873, 0.2012], ["H", "4e", 0.3278, 0.6364, 0.5283], ["H", "4e", 0.3353, 0.551, 0.4063], ["Se", "4e", 0.2632, 0.637, 0.0922], ["O", "4e", 0.0284, 0.6805, 0.1226], ["O", "4e", 0.0289, 0.1077, 0.8367], ["O", "4e", 0.1609, 0.1102, 0.1553], ["O", "4e", 0.2172, 0.5657, 0.9372], ["O", "4e", 0.2973, 0.5609, 0.5015], ["O", "4e", 0.3967, 0.5599, 0.2329], ["O", "4e", 0.4233, 0.7402, 0.0808]]}}, "values": {"formation_energy_eV_per_atom": -1.072, "energy_above_hull_meV_per_atom": 0, "band_gap_eV": 4.39, "gap_is_direct": false, "least_direct_gap_eV": 4.43, "density_g_per_cm3": 4.07, "volume_Å3_per_atom": 11.35, "magnetic_order": "ferromagnetic", "kind_of_order_is_decided_in_this_method": false, "net_moment_μB_per_formula_unit": 2.0, "formation_energy_with_spin_orbit_eV_per_atom": -1.058, "band_gap_with_spin_orbit_eV": 4.24, "dimensions_of_bonding": 3, "is_polar": false, "nearest_neighbours_Å": {"H–O": 0.98, "Se–O": 1.64, "Ni–O": 2.03, "Tl–O": 2.79}, "neighbours": {"Tl": "8 O at 2.79 to 3.28 Å [2 more O at 3.65 to 3.69 Å]", "Ni": "6 O (2 at 2.03 and 4 at 2.08 Å) [NiO₆ octahedron]", "H1, H3 and H4": "1 O at 0.98 Å, facing 1 O at 1.76 to 1.81 Å (O–H···O 168 to 173°)", "H2, H5 and H6": "1 O at 0.98 to 0.99 Å, facing 1 O at 1.70 to 1.75 Å (O–H···O 169 to 175°)", "Se": "4 O (1 at 1.64, 2 at 1.65 and 1 at 1.66 Å) [SeO₄ tetrahedron]", "O1 and O6": "1 Se at 1.65 to 1.66 Å and 1 Tl at 2.79 to 2.90 Å (Se–O–Tl 108 to 114°)", "O2 and O3": "2 H at 0.98 to 0.99 Å (106 to 108° apart), 1 Ni at 2.08 Å and 1 Tl at 3.10 to 3.21 Å (Ni–O–Tl 132 to 139°)", "O4 and O7": "1 Se at 1.64 to 1.65 Å and 2 Tl at 2.94 to 3.28 Å", "O5": "2 H at 0.98 Å (105° apart) and 1 Ni at 2.03 Å"}, "shortest_distances_of_other_pairs_Å": {"Tl–Se": 3.64}, "lowest_mixture_of_other_formulas": [{"formula": "H2O", "space_group": "Cmc2_1", "share_of_atoms": 0.484, "formation_energy_eV_per_atom": -1.094, "structure_is_from": "the Materials Project"}, {"formula": "NiSeO4·H2O", "space_group": "C2/c", "share_of_atoms": 0.29, "formation_energy_eV_per_atom": -1.056, "structure_is_from": "the Materials Project"}, {"formula": "Tl2SeO4", "space_group": "P2_12_12_1", "share_of_atoms": 0.226, "formation_energy_eV_per_atom": -0.995, "structure_is_from": "the Materials Project"}], "energy_above_that_mixture_meV_per_atom": -11}, "notes_on_the_results": {"notes": ["The lowest orders that were compared lie within 1 meV per magnetic atom of each other, so in this method the crystal would order only below about 10 K, if at all, unless other pairs of spins couple more strongly.", "Through its 8 O, Tl shares edges with 1 Tl and 2 Se, and corners with 2 Tl, 2 Ni and 2 Se. Through its 6 O, Ni shares corners with 4 Tl. Through its 4 O, Se shares edges with 2 Tl, and corners with 2 Tl.", "The formation energy is relative to hcp Tl, Ni's fitted energy, H₂ molecules, trigonal Se and O₂'s fitted energy.", "The relaxed crystal is itself among the listed phases, one from the Materials Project, and the Materials Project or the COD lists a sample in its space group.", "The magnetic order is undecided, since the lowest states are too close to rank with confidence.", "The gap depends on the order: in r²SCAN+U and on the same k-points, another state, with opposed spins and no net moment, has a gap that is 0.05 eV wider.", "Occupations of the d shells' natural orbitals, out of 1 for each spin, with U = 2.4 eV on Ni: Ni, majority 1.00 × 5 and minority 1.00 × 3, 0.13, 0.12.", "The band gap runs from the top of the valence bands at the zone-boundary point k = (0.5, 0, 0) in the majority spin to the bottom of the conduction bands at the zone-boundary point k = (0.5, 0, 0) in the other. The least direct gap within one spin lies at the zone-boundary point k = (0.5, 0, 0). Here k is in the reciprocal axes of the conventional cell.", "Its band edges weren't searched for again with spin–orbit coupling, so its gap with that may be too wide."]}, "run_times": {"relaxation_and_ground_state": ["The learned potential PET-OMat, first guess at the structure, which DFT may not use (62 atoms): 19 s on 4 vCPUs (AMD EPYC).", "Our DFT code, r²SCAN+U single point, 10 runs: from 8 s (62 atoms, 12 k-points, light settings) to 29 s (124 atoms, 8 k-points, spin-polarised, light settings) on 16 vCPUs, summing to 2.9 min.", "Our DFT code, r²SCAN+U relaxation, 3 runs (62 atoms, spin-polarised): from 59 s to 62 s (both of those: 63 k-points, 2 steps) on 16 vCPUs (AMD EPYC), summing to 3.0 min.", "Our DFT code, r²SCAN+U single point with band energies, 3 runs (62 atoms, spin-polarised): from 27 s (12 k-points, bands at 14 k-points) to 1.9 min (63 k-points, bands at 70 k-points) on 16 vCPUs (AMD EPYC), summing to 3.3 min.", "Our DFT code, r²SCAN+U+SOC single point with band energies (62 atoms, 12 k-points, bands at 14 k-points): 77 s on 16 vCPUs (AMD EPYC).", "Together these used 2.8 vCPU-hours."]}}